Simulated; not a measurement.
{"formula": "BaZr4(PO4)6", "space_group": "R-3", "property": "Bader charges", "method": {"name": "r²SCAN, with Bader's analysis of the density", "program": "our DFT code", "known_error": "In our tests on over 100 crystals, our DFT code's and VASP's mean charges of an element differed by 0.01 e in the median, and by about 0.3 e at most, in perchlorates, where our DFT code's match a calculation with all the electrons."}, "notes": ["A Bader charge is not an oxidation state: in a salt it's usually smaller, and in an alloy it also counts how the atoms share the space.", "Our own script averages the atoms' charges, and gives any maximum of the density on a bond between two like atoms of a non-metal or metalloid to those atoms.", "The remaining notes are on the crystal's structure and ground state.", "The gap in r²SCAN is typically 20 to 30% too narrow, by our tests."], "values": {"mean_charges_e": {"Ba": 1.72, "Zr": 2.82, "P": 3.91, "O": -1.52}, "mean_basin_volumes_Å3": {"Ba": 26.1, "Zr": 10.1, "P": 2.7, "O": 16.9}}, "structure": {"cell": {"a": 8.672, "c": 24.122}, "sites": [["Ba", "3a", 0, 0, 0], ["Zr", "6c", 0, 0, 0.1509], ["Zr", "6c", 0, 0, 0.3522], ["P", "18f", 0.0048, 0.2884, 0.7483], ["O", "18f", -0.0202, 0.1817, 0.8013], ["O", "18f", -0.0047, 0.813, 0.9073], ["O", "18f", 0.0733, 0.223, 0.7002], ["O", "18f", 0.0574, 0.2194, 0.3989]], "relaxed_in": "r²SCAN", "starting_structure": "a measured one from the Crystallography Open Database"}, "ground_state": {"method": "r²SCAN", "program": "our DFT code", "energy_above_hull_meV_per_atom": 0, "magnetic_order": "none"}, "notes_on_the_results": {"notes": ["The basins leave out 7% of the cell, where the density is under 0.001 electrons per bohr³."]}, "run_times": {"this_property": ["Our DFT code, r²SCAN single point with Bader charges (35 atoms, 98 k-points): 58 s on 16 vCPUs (Intel Xeon)."]}}